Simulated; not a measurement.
{"formula": "Y8SbTe4Se3", "space_group": "R-3m", "property": "optical response and colour of a metal", "method": {"name": "r²SCAN+rVV10", "program": "dft", "known_error": "In our tests on 21 metals, its reflectance near 633 nm missed the measured one by 4 percentage points in the median, but by 19 to 28 in copper, TiN and AuAl₂, and in an earlier test by 38 in VN."}, "notes": ["The spectrum is that of independent particles, without local fields or spin–orbit coupling. The free electrons' damping isn't calculated, but taken as 0.1 eV. The transitions between bands are smeared by 0.1 eV, and their lifetimes, which would smooth peaks and dips, are left out.", "A reflectance is a flat surface's at normal incidence, and the colour is that of its mirror reflection in daylight. They and ε are means over polarisations. The film is free-standing and has that mean ε, and the sunlight is AM1.5G. The sphere is far smaller than the wavelength, and a value for a range is a mean over photon energy. The dip is the lowest clear local minimum from 390 to 750 nm, and its place is only rough.", "The lowest plasmon is taken as the first energy at which ε₁ rises through zero with an ε₂ under 2, or under 5 if that zero is sharp. The strongest peak of energy loss can lie far higher. Over 8 eV ε₁ often grazes zero, so the plasmon can be many eV wide, and another zero could have counted. Its energy hasn't been tested against measurement."], "structure": {"cell": {"a": 8.442, "c": 21.067}, "sites": [["Y", "6c", 0, 0, 0.2618], ["Y", "18h", 0.161, 0.839, 0.5928], ["Sb", "3a", 0, 0, 0], ["Te", "3b", 0, 0, 0.5], ["Te", "9d", 0.5, 0, 0.5], ["Se", "9e", 0.5, 0, 0]], "relaxed_in": "r²SCAN+rVV10", "starting_structure": "a calculated one from the Alexandria database"}, "values": {"unscreened_plasma_energy_of_free_electrons_eV": 3.19, "least_unscreened_plasma_energy_over_polarisations_eV": 2.44, "polarisation_of_plasmon_and_onset": "across c", "lowest_plasmon_eV": 15.96, "interband_onset_eV": null, "reflectance_percent": {"450 nm": 20, "550 nm": 26, "633 nm": 40, "650 nm": 43}, "permittivity_at_633_nm": {"ε1": -1.6, "ε2": 6.0}, "dip_in_reflectance": {"wavelength_nm": 460, "reflectance_percent": 19}, "interband_ε2": {"0.5 eV": 44, "0.75 eV": 15, "1 eV": 11, "1.25 eV": 17, "1.5 eV": 11, "2 eV": 5.6, "3 eV": 4.2, "5 eV": 8.1}, "plasmonic_quality_−ε1/ε2_at_633_nm": 0.27, "colour_CIELAB": {"L*": 60, "a*": 9, "b*": 13, "C*": 16}, "sunlight_absorbed_by_an_opaque_piece_percent": 51, "daylight_through_a_10_nm_film_percent": 62, "width_of_hyperbolic_range_eV": 0.31, "absorption_of_a_small_sphere_in_water_um2_per_um3": {"400 to 700 nm": 24, "700 to 1350 nm": 13}, "mean_interband_ε2_from_800_to_2500_nm": 17}, "ground_state": {"method": "r²SCAN+rVV10", "program": "dft", "energy_above_hull_meV_per_atom": 40, "magnetic_order": "none"}, "notes_on_the_results": {"notes": ["The free electrons' plasma energy is 3.19 eV (3.5 across c and 2.4 along c). The plasmon is given for light polarised across c, where the crystal conducts best. That polarisation's ε₁ first rises through zero at 2.08 eV, but with an ε₂ of 3.6 that is too damped to count as a plasmon. With such a loss a zero counts only if its width is under a fifth of its energy, and this one's width is 0.86 eV. The lowest zero that is sharp, or has little loss, is the plasmon at 15.96 eV.", "Up to 8 eV, the mean ε₂ of the transitions between bands has local peaks of 17 at 1.2 eV and 8.6 at 5.4 eV. For light polarised across c, the ε₂ of the transitions between bands is already over 1 at 0.3 eV, the lowest energy that is looked at, so no onset is given. A clear window, in which it stays under 1 just above the plasmon, is looked for only where the plasmon lies under 5 eV.", "At 633 nm, by axis, ε is −1.1 + 3.8i across c and −2.6 + 10i along c. Depending on the polarisation, it reflects 35% across c and 49% along c, a contrast of 14 points.", "Between 0.5 and 5 eV, a small sphere of it in water absorbs with its most prominent peak at 1.88 eV, where its cross-section for each volume is 34 μm² per μm³ and ε is −1.9 + 4.1i for the polarisation that absorbs most. The sphere's plasmon needs ε₁ near −3.5 and a small ε₂.", "From 0.77 eV to 1.08 eV the crystal is hyperbolic: ε₁ is negative for one polarisation and positive for another, and in both larger in size than ε₂. The loss matters least at 0.92 eV, where ε is −26 + 13i across c and 19 + 8.3i along c. Its lower end is set by the positive ε₁, and just beyond it ε is 7.7 + 8.0i along c. Its upper end is set by the positive ε₁, and just beyond it ε is 26 + 26i along c."]}, "run_times": {"this_property": ["r²SCAN+rVV10 single point with independent-particle optics (16 atoms, 5×5×5 k-mesh, 268 bands, k·p interpolation between the k-points): 37 s on 16 vCPUs (AMD EPYC)."]}}